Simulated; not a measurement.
{"formula": "Sr2Pt7Al12", "space_group": "P-6", "property": "optical response and colour of a metal", "method": {"name": "r²SCAN", "program": "dft", "known_error": "In our tests on 21 metals, its reflectance near 633 nm missed the measured one by 4 percentage points in the median, but by 19 to 28 in copper, TiN and AuAl₂, and in an earlier test by 38 in VN."}, "notes": ["The spectrum is that of independent particles, without local fields or spin–orbit coupling. The free electrons' damping isn't calculated, but taken as 0.1 eV. The transitions between bands are smeared by 0.1 eV, and their lifetimes, which would smooth peaks and dips, are left out.", "A reflectance is a flat surface's at normal incidence, and the colour is that of its mirror reflection in daylight. They and ε are means over polarisations. The film is free-standing and has that mean ε, and the sunlight is AM1.5G. The sphere is far smaller than the wavelength, and a value for a range is a mean over photon energy. The dip is the lowest clear local minimum from 390 to 750 nm, and its place is only rough.", "The lowest plasmon is taken as the first energy at which ε₁ rises through zero with an ε₂ under 2, or under 5 if that zero is sharp. The strongest peak of energy loss can lie far higher. Over 8 eV ε₁ often grazes zero, so the plasmon can be many eV wide, and another zero could have counted. Its energy hasn't been tested against measurement."], "structure": {"cell": {"a": 10.008, "c": 4.183}, "sites": [["Sr", "1a", 0, 0, 0], ["Sr", "1d", "1/3", "2/3", 0.5], ["Pt", "1e", "2/3", "1/3", 0], ["Pt", "3j", 0.0247, 0.447, 0], ["Pt", "3k", 0.2519, 0.2405, 0.5], ["Al", "3j", 0.1415, 0.7536, 0], ["Al", "3j", 0.3792, 0.2053, 0], ["Al", "3k", 0.0194, 0.2802, 0.5], ["Al", "3k", 0.5414, 0.4178, 0.5]], "relaxed_in": "r²SCAN", "starting_structure": "a calculated one from the Alexandria database"}, "values": {"unscreened_plasma_energy_of_free_electrons_eV": 3.6, "least_unscreened_plasma_energy_over_polarisations_eV": 2.33, "polarisation_of_plasmon_and_onset": "along c", "lowest_plasmon_eV": 16.38, "interband_onset_eV": null, "reflectance_percent": {"450 nm": 46, "550 nm": 53, "633 nm": 58, "650 nm": 58}, "permittivity_at_633_nm": {"ε1": -2.4, "ε2": 18}, "dip_in_reflectance": {"wavelength_nm": 400, "reflectance_percent": 43}, "interband_ε2": {"0.5 eV": 65, "0.75 eV": 45, "1 eV": 43, "1.25 eV": 33, "1.5 eV": 23, "2 eV": 18, "3 eV": 12, "5 eV": 7.1}, "plasmonic_quality_−ε1/ε2_at_633_nm": 0.13, "colour_CIELAB": {"L*": 78, "a*": 1, "b*": 8, "C*": 8}, "sunlight_absorbed_by_an_opaque_piece_percent": 40, "daylight_through_a_10_nm_film_percent": 29, "width_of_hyperbolic_range_eV": 0.0, "absorption_of_a_small_sphere_in_water_um2_per_um3": {"400 to 700 nm": 19, "700 to 1350 nm": 4.6}, "mean_interband_ε2_from_800_to_2500_nm": 40}, "ground_state": {"method": "r²SCAN", "program": "dft", "energy_above_hull_meV_per_atom": 14, "magnetic_order": "none"}, "notes_on_the_results": {"notes": ["The free electrons' plasma energy is 3.60 eV (2.3 across c and 5.3 along c). The plasmon is given for light polarised along c, where the crystal conducts best. That polarisation's ε₁ first rises through zero at 2.91 eV, but with an ε₂ of 7.5 that is too damped to count as a plasmon. The lowest zero that is sharp, or has little loss, is the plasmon at 16.38 eV.", "For light polarised along c, the ε₂ of the transitions between bands is already over 1 at 0.3 eV, the lowest energy that is looked at, so no onset is given. A clear window, in which it stays under 1 just above the plasmon, is looked for only where the plasmon lies under 5 eV.", "At 633 nm, by axis, ε is 1.0 + 21i across c and −9.2 + 11i along c. Depending on the polarisation, it reflects 54% across c and 66% along c, a contrast of 12 points.", "The absorption of a small sphere of it in water has no strong, clear peak between 0.5 and 5 eV, but rises to 69 μm² per μm³ by 5 eV. The sphere's plasmon needs ε₁ near −3.5 and a small ε₂.", "From 7.21 eV to 7.82 eV, ε₁ is negative for one polarisation and positive for another, and that is the widest of several such stretches. But to count as hyperbolic it has to be larger in size than ε₂ in both, and no such range is 0.05 eV wide. Within that stretch it comes nearest at 7.32 eV, where ε is −0.50 + 4.0i across c and 0.23 + 4.5i along c."]}, "run_times": {"this_property": ["r²SCAN single point with independent-particle optics (21 atoms, 275 k-points, 246 bands, k·p interpolation between the k-points): 75 s on 16 vCPUs (AMD EPYC)."]}}